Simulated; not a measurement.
{"formula": "CuVO3", "space_group": "R-3", "property": "doping limits", "method": {"name": "r²SCAN supercells of the charged native defects, at one k-point, corrected for their size, and set against HSE06's band edges", "program": "VASP 6.6.1, with our DFT code for the band edges and the permittivity, and pydefect 0.10.1 for the correction", "known_error": "Where two crystals' limits differed by 0.75 eV or more, the one with the lower value had reached the higher measured carrier density in 26 of 26 p-type pairs, mostly against three oxides, and 36 of 47 n-type ones, and in wide gaps the limits can be too hopeful by 0.7 eV or more."}, "notes": ["The limits are from vacancies of Cu, V and O; interstitial Cu, V and O; the antisites O on Cu, O on V, Cu on O, V on O, V on Cu and Cu on V. Net charges are in brackets, with any spin. With its electrons paired, each is taken at its usual charges, or, if it has none, at growing charges of both signs, up to one that is too great for it, and beyond 4 only as far as its ions' full charges lead. Unpaired electrons are tried where one of those states has a level for them. A listed state needn't be the defect's stable one anywhere in the gap, and at a high charge may include carriers that the host traps beside it. The supercell has 80 atoms, and its images lie 9.9 Å apart. There, at one mean-value k-point, away from Γ, VASP relaxed 96 defect structures with PBEsol, and then, with r²SCAN, each defect's best at each charge that it held. A relaxation stops, often at its first step in the second functional, once it is predicted to gain under 4 meV more in the first or 8 meV in the second, and that gain is counted. One that runs out of steps may have up to 50 meV left. The size correction (after Kumagai and Oba) uses a static permittivity of 17 to 46 by axis.", "A limit is the Fermi level at which the first of these native defects costs nothing, and says nothing of whether a dopant dissolves or is shallow.", "The remaining notes are on the crystal's structure and ground state.", "r²SCAN puts Cu's and Ag's filled d levels too high, so such a compound's gap is typically 0.8 to 1.5 eV too narrow, and can close."], "values": {"host_band_gap_eV": 1.45, "p_type_limit_above_valence_band_eV": 0.4, "n_type_limit_below_conduction_band_eV": 0.26, "growth_for_these_limits": "the best for each doping"}, "structure": {"cell": {"a": 4.929, "c": 14.059}, "sites": [["Cu", "6c", 0, 0, 0.1415], ["V", "6c", 0, 0, 0.3552], ["O", "18f", 0.0078, 0.37, 0.9237]], "relaxed_in": "r²SCAN", "starting_structure": "a calculated one from the Materials Project"}, "ground_state": {"method": "r²SCAN", "program": "our DFT code", "energy_above_hull_meV_per_atom": 0, "magnetic_order": "none"}, "notes_on_the_results": {"notes": ["Aligned by the mean electrostatic potential, HSE06's valence-band top lies 0.66 eV below r²SCAN's, and its conduction-band bottom 0.09 eV above r²SCAN's, whose gap is 0.71 eV with the supercell's settings. The chemical potentials are bounded by the crystal's competing phases, calculated in our DFT code with r²SCAN at 0 K, and by O₂ at 1000 K and 1 bar, with free energies from CODATA and the NIST-JANAF tables. Any lower form of its own formula is ignored.", "p-type limit: 0.40 eV, counted from the valence-band top into the gap. With the Fermi level there, V on Cu (4+) costs nothing. This is in the growth that favours p-type doping most, with chemical potentials, counted from the elements at 0 K, of 0.00 eV for Cu, −4.79 eV for V and −1.60 eV for O, in equilibrium with elemental Cu and solid Cu₂V₂O₇ from the Materials Project.", "In that growth, with the Fermi level at the valence-band top, the formation energies, in the order in which the donors would pin it, are −1.58 eV for V on Cu (4+), −0.78 eV for interstitial V (5+), −0.33 eV for interstitial V (4+, spin 1/2), −0.40 eV for V on O (7+), 0.11 eV for V on O (6+, spin 1/2), 0.22 eV for the O vacancy (2+), 1.01 eV for V on O (5+, spin 1), 0.66 eV for Cu on O (3+), 1.89 eV for V on O (4+, spin 3/2), 1.53 eV for Cu on O (2+, spin 1/2), 2.88 eV for V on O (3+, spin 2), 1.10 eV for the O vacancy (+, spin 1/2), 1.37 eV for interstitial Cu (+), 3.82 eV for V on O (2+, spin 5/2), 2.55 eV for Cu on O (+, spin 1), 4.94 eV for V on O (+, spin 2) and 5.08 eV for O on Cu (+). V on Cu (4+) has 6 O at 1.80 to 2.10 Å, where Cu had 6 O at 2.02 to 2.24 Å.", "n-type limit: 0.26 eV, counted from the conduction-band bottom into the gap. With the Fermi level there, the Cu vacancy (−) costs nothing. By HSE06's edges that is too near the edge to tell whether n-type doping is hindered. This is in the growth that favours n-type doping most, with chemical potentials, counted from the elements at 0 K, of 0.00 eV for Cu, −4.62 eV for V and −1.66 eV for O, in equilibrium with elemental Cu and solid V₆O₁₃ from the Materials Project.", "In that growth, with the Fermi level at the conduction-band bottom, the formation energies, in the order in which the acceptors would pin it, are −0.26 eV for the Cu vacancy (−), −0.26 eV for Cu on V (4−), −0.31 eV for the V vacancy (5−), −0.05 eV for Cu on V (3−, spin 1/2), 1.75 eV for interstitial O (3−, spin 1/2), 3.34 eV for O on V (5−), 3.33 eV for O on V (4−, spin 1/2), 2.96 eV for O on Cu (3−), 2.02 eV for interstitial O (2−), 4.45 eV for O on V (3−), 3.40 eV for O on Cu (2−, spin 1/2), 6.35 eV for V on O (3−), 5.25 eV for V on O (2−, spin 5/2), 5.40 eV for O on V (2−, spin 1/2), 3.16 eV for O on Cu (−), 3.84 eV for Cu on O (−), 5.70 eV for V on O (−, spin 1) and 7.04 eV for O on V (−). Where a defect costs more at a greater charge, by these energies it never takes that charge with the Fermi level in the gap. Around the Cu vacancy (−), its 6 nearest O (at first 2.02 to 2.24 Å away) move about 0.1 Å outwards.", "O on Cu (3+), O on Cu (2+), O on V (+) and V on Cu (3+) are left out, since each doesn't hold that charge here, and takes electrons from the valence band or from distant atoms. O on V (7−), O on V (6−), Cu on O (3−) and Cu on O (2−) are left out, since each doesn't hold that charge here, and gives electrons to the conduction band or to distant atoms. Whether a defect holds a charge was tested only in PBEsol or r²SCAN, so a state that is left out might be held with the Fermi level between r²SCAN's band edge and HSE06's. The p-type limit lies beyond r²SCAN's own band edge, so such a state could pin the Fermi level sooner. A hole or an electron in a wide orbital that is made of a band's own states is taken to move with that band's edge from r²SCAN to HSE06. The formation energies above include that change, which is 1.31 eV for O on Cu (+), 1.31 eV for O on V (−), 0.17 eV for O on V (5−), 0.66 eV for O on V (2−, spin 1/2), 0.17 eV for Cu on O (−), 0.09 eV for V on O (−, spin 1), 0.34 eV for V on O (3−) and 0.09 eV for V on O (2−, spin 5/2)."]}, "run_times": {"this_property": ["Our DFT code, r²SCAN single point (10 atoms, 98 k-points): 5 s on 4 vCPUs (AMD EPYC).", "Our DFT code, HSE06 single point with band energies (10 atoms, 196 k-points, bands at 6 k-points): 85 s on 16 vCPUs (AMD EPYC).", "Our DFT code, r²SCAN single point with band energies (10 atoms, 200 k-points, bands at 4 k-points): 5 s on 4 vCPUs (AMD EPYC).", "Our DFT code, r²SCAN DFPT Γ-point phonons, permittivity and Born charges with their ground state (10 atoms, 432 k-points, further k-points of its own for the field's response): 3.4 min on 4 vCPUs (Intel Xeon Platinum 8259CL).", "pydefect, finite-size charge corrections, 144 runs: 2 to 4 s each on 4 vCPUs, summing to 6.0 min.", "Its runs, timed or not, include those on the perfect crystal, and any on an element, but not those behind its hull of competing phases."]}}